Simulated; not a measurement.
{"formula": "Ra4PbTe5", "space_group": "I4/mmm", "property": "electric field gradients and quadrupole couplings", "method": {"name": "r²SCAN+rVV10", "program": "dft", "known_error": "In our tests on 74 crystals, 83 quadrupole couplings of various elements lay typically 10% from the measured ones, and within 25% four times in five, though small ones can be far off."}, "notes": ["The gradients are for atoms at rest. Vzz is the tensor's principal value of largest size. A site's number counts its element's sites in the structure's order.", "Spin–orbit coupling is left out, which can move the gradients at and beside Pb and Te. In our tests it moved some heavy elements' by next to nothing, and Bi's in Bi₂Se₃ by over half.", "The remaining notes are on the crystal's structure and ground state.", "Nearly all the compounds of Ra from which the hull is built are copies of like elements' compounds, so a missing competing phase is likelier than usual.", "Without spin–orbit coupling, the gap in r²SCAN+rVV10 of a compound of Pb, Bi or Po can be far wider than the real one, as it is in PbTe and Bi₂Te₃.", "With spin–orbit coupling a gap in r²SCAN+rVV10 is usually too narrow, so it needn't be nearer the real one than the gap without."], "structure": {"cell": {"a": 5.021, "c": 35.377}, "sites": [["Ra", "4e", 0, 0, 0.1983], ["Ra", "4e", 0, 0, 0.4027], ["Pb", "2a", 0, 0, 0], ["Te", "2b", 0, 0, 0.5], ["Te", "4e", 0, 0, 0.0947], ["Te", "4e", 0, 0, 0.3002]], "relaxed_in": "r²SCAN+rVV10", "starting_structure": "a guess, made by putting other elements into another crystal's structure, with its cell estimated from like compounds, by learned potentials and a fit to DFT's volumes"}, "values": {"sites": {"Ra1": {"Vzz_1e21_V_per_m2": 6.73, "asymmetry": 0.0}, "Ra2": {"Vzz_1e21_V_per_m2": -0.59, "asymmetry": 0.0}, "Pb": {"Vzz_1e21_V_per_m2": -13.8, "asymmetry": 0.0, "Vzz_axis": "along c (towards a neighbouring Te)"}, "Te1": {"Vzz_1e21_V_per_m2": -33.4, "asymmetry": 0.0}, "Te2": {"Vzz_1e21_V_per_m2": 15.0, "asymmetry": 0.0}, "Te3": {"Vzz_1e21_V_per_m2": 1.51, "asymmetry": 0.0}}}, "ground_state": {"method": "r²SCAN+rVV10", "program": "dft", "energy_above_hull_meV_per_atom": 45, "magnetic_order": "none"}, "notes_on_the_results": {"notes": ["By Löwdin's projections, Pb's p orbital along the axis of Vzz holds 0.57 electrons, and the two across it 0.51 each on average. These counts move charge from anions to cations, so they compare only between sites with like neighbours, and to about 0.03 electron. In our tests an imbalance of under 0.2 electron followed the gradient poorly.", "We haven't compared a gradient at Ra1, Ra2 and Pb with measurement, so the known error doesn't cover it."]}, "run_times": {"this_property": ["r²SCAN+rVV10 single point with electric field gradients (10 atoms, 128 k-points): 62 s on 4 vCPUs (Intel Xeon).", "r²SCAN+rVV10 single point (10 atoms, 128 k-points): 51 s on 4 vCPUs (Intel Xeon).", "Together these used 7.5 vCPU-minutes."]}}